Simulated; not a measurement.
{"series": "P on In's site in different crystals", "what_changes": "the host, in order of its band gap", "about": "These values are gathered from the members' own records, and the series may have further members that aren't given here. A pair of members is compared in the methods that have both. The methods disagree on it if two put it in opposite orders, each by more than any stated margin, and it's otherwise too close to tell if one is within that margin. Signs are counted likewise. A percentage is null where the mean size is within the margin. Agreement between methods doesn't show that they're right.", "quantities": [{"quantity": "the donor level, at which it stops being positive, in eV below the conduction-band bottom", "methods_and_checks": ["Each member is one guest atom in a supercell at one k-point, corrected for the cell's size, and usually by a larger cell in r²SCAN, which in narrow gaps has four. With VASP its structures were searched for in PBEsol and relaxed in r²SCAN, with rVV10 where that is named. The hybrids HSE06 and DD-RSH-CAM, in our DFT code, start mainly from those and from each other's, and r²SCAN's levels are set against HSE06's band edges, so the three aren't independent. Spin–orbit coupling is left out. Where an element has several sites, members may be on different ones. A value that isn't settled is left out, and the members' own records have further doubts. On 104 measured levels r²SCAN was 14% of the gap off on average, which passed our mark. It missed on 3d metals on a site and in Ge. On 105 measured levels HSE06 was 13% of the gap off on average, which passed our mark. It missed on 3d metals on a site, on interstitials and in Ge. On 98 measured levels DD-RSH-CAM was 16% of the gap off on average, which passed our mark. It missed on 3d metals on a site, on interstitials, in Ge, on single acceptors, on interstitial hydrogen and on 3d metals. The tests of the method as it's run here weren't blind: the calculation, and our rules for which values count, were refined after results on those cases had been seen, though nothing was fitted to them. In earlier blind tests against measurement, all three passed our mark on hydrogen and missed it on single donors, and r²SCAN passed it on 3d metals and missed it on single acceptors. A level in the gap is never negative, so the tally of signs says nothing here."], "members": [{"member": "InN (P6_3mc)", "note": "A hydrogen-like model gives it in each method.", "r²SCAN": 0.01, "HSE06": 0.0, "DD-RSH-CAM": 0.0}, {"member": "InSb (F-43m)", "note": "It isn't settled in r²SCAN+rVV10 and HSE06.", "DD-RSH-CAM": 0.05}, {"member": "InAs (F-43m)", "note": "None is counted, though there may be one, in r²SCAN+rVV10. It isn't settled in HSE06 and DD-RSH-CAM."}, {"member": "In3AlAs4 (P-43m)", "r²SCAN+rVV10": 0.17, "HSE06": 0.09, "DD-RSH-CAM": 0.19}, {"member": "In2O3 (Ia-3)", "note": "A hydrogen-like model gives it in each method.", "r²SCAN": 0.03, "HSE06": 0.03, "DD-RSH-CAM": 0.03}, {"member": "ZnInGaO4 (R3m)", "note": "A hydrogen-like model gives it in r²SCAN and HSE06. It isn't settled in DD-RSH-CAM.", "r²SCAN": 0.03, "HSE06": 0.03}, {"member": "InAl3As4 (P-43m)", "r²SCAN": 0.95, "HSE06": 0.91, "DD-RSH-CAM": 0.96}, {"member": "InAl7N8 (Cm)", "note": "It is (+2/0) in each method.", "r²SCAN": 0.51, "HSE06": 0.59, "DD-RSH-CAM": 0.7}], "agreement": {"margin": 0.05, "all methods": {"on_each_member's_sign": {"agree": 3, "disagree": 0, "too_close_to_tell": 3}, "on_each_pair's_order": {"agree": 11, "disagree": 0, "too_close_to_tell": 3}}, "DD-RSH-CAM against HSE06": {"on_each_member's_sign": {"agree": 3, "disagree": 0, "too_close_to_tell": 2}, "on_each_pair's_order": {"agree": 9, "disagree": 0, "too_close_to_tell": 1}, "mean_difference": 0.052, "mean_absolute_difference_as_percent_of_the_mean_size": 16.0, "mean_absolute_difference_in_changes_between_members_as_percent_of_their_mean_size": 13.4}, "r²SCAN against HSE06": {"on_each_member's_sign": {"agree": 2, "disagree": 0, "too_close_to_tell": 3}, "on_each_pair's_order": {"agree": 7, "disagree": 0, "too_close_to_tell": 3}, "mean_difference": -0.006, "mean_absolute_difference_as_percent_of_the_mean_size": 8.3, "mean_absolute_difference_in_changes_between_members_as_percent_of_their_mean_size": 10.5}}}, {"quantity": "formation energy from the elements at 0 K, with the Fermi level in mid-gap, in eV", "methods_and_checks": ["The guest comes from its element at 0 K, and any atom that it replaces returns to its own, so no compound limits their chemical potentials. The Fermi level is in the middle of HSE06's gap, and each method has its own lowest charge there. The elements have r²SCAN's structures and magnetic orders in each method, but for weak moments and moves worth under 0.05 eV, and any change that r²SCAN found in a larger supercell is added in each. Unless it's noted otherwise, the r²SCAN and rev-vdW-DF2 values are VASP's, shifted by our DFT code's difference from it on single points in r²SCAN. The HSE06 value comes from the same code and supercells as its levels, with no dispersion forces. The rev-vdW-DF2 value comes from single points in VASP on r²SCAN's structures and spins, at each charge within 0.5 eV of the lowest in r²SCAN. HSE06's and rev-vdW-DF2's formation energies haven't been checked against measurements."], "members": [{"member": "InN (P6_3mc)", "r²SCAN": -2.78, "HSE06": -2.85, "rev-vdW-DF2": -2.9}, {"member": "InSb (F-43m)", "r²SCAN+rVV10": 1.96, "rev-vdW-DF2": 1.48}, {"member": "InAs (F-43m)", "r²SCAN+rVV10": 1.94, "rev-vdW-DF2": 1.34}, {"member": "In3AlAs4 (P-43m)", "r²SCAN+rVV10": 2.22, "HSE06": 2.08, "rev-vdW-DF2": 1.64}, {"member": "In2O3 (Ia-3)", "r²SCAN": -2.29, "HSE06": -2.82, "rev-vdW-DF2": -2.41}, {"member": "ZnInGaO4 (R3m)", "r²SCAN": -0.22, "HSE06": -0.69, "rev-vdW-DF2": -0.89}, {"member": "InAl3As4 (P-43m)", "r²SCAN": 2.54, "HSE06": 2.51, "rev-vdW-DF2": 1.97}, {"member": "InAl7N8 (Cm)", "r²SCAN": -1.39, "HSE06": -1.49, "rev-vdW-DF2": -1.48}], "agreement": {"margin": 0.1, "all methods": {"on_each_member's_sign": {"agree": 8, "disagree": 0}, "on_each_pair's_order": {"agree": 16, "disagree": 0, "too_close_to_tell": 2}}, "HSE06 against rev-vdW-DF2": {"on_each_member's_sign": {"agree": 6, "disagree": 0}, "on_each_pair's_order": {"agree": 14, "disagree": 0, "too_close_to_tell": 1}, "mean_difference": 0.135, "mean_absolute_difference_as_percent_of_the_mean_size": 14.6, "mean_absolute_difference_in_changes_between_members_as_percent_of_their_mean_size": 16.9}, "r²SCAN against rev-vdW-DF2": {"on_each_member's_sign": {"agree": 5, "disagree": 0}, "on_each_pair's_order": {"agree": 10, "disagree": 0}, "mean_difference": 0.314, "mean_absolute_difference_as_percent_of_the_mean_size": 16.3, "mean_absolute_difference_in_changes_between_members_as_percent_of_their_mean_size": 14.3}, "r²SCAN+rVV10 against rev-vdW-DF2": {"on_each_member's_sign": {"agree": 3, "disagree": 0}, "on_each_pair's_order": {"agree": 2, "disagree": 0, "too_close_to_tell": 1}, "mean_difference": 0.553, "mean_absolute_difference_as_percent_of_the_mean_size": 37.2, "mean_absolute_difference_in_changes_between_members_as_percent_of_their_mean_size": 40.0}}}]}